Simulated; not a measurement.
{"formula": "Mg2Ge", "space_group": "Fm-3m", "property": "the electronic and static permittivities, Born charges and optical vibrations at Γ", "method": {"name": "the dielectric response, starting from the crystal as relaxed in BLYP", "program": "our DFT code", "run_in": "BLYP", "as_run": ["Our DFT code calculated the response to a field and the vibrations at Γ by perturbation theory in BLYP, for the relaxed crystal. The k-mesh may be coarse for the vibrations. It wasn't refined further, since a small error in their forces would change the static permittivity by under 4%."], "by_quantity": ["birefringence: BLYP, of the electrons alone, at long wavelengths; in size", "refractive index: BLYP, of the electrons alone, at long wavelengths"], "in_general": "Perturbation theory gives the electronic permittivity and, except in most magnets, the Born charges. Where it can't take the ground state's functional, another stands in. Harmonic vibrations give the ions' part. Against measurements, r²SCAN's electronic permittivity was typically 5% off (HSE06's 2%), at worst 31% high or 66% low, and the top frequency 3%. Across 120 crystals, r²SCAN's static permittivity was typically 4% off below 20, and 21% above. Our DFT code gives the electrons' response and force constants. A repeat uses VASP. Our own scripts take slopes where runs give only forces or Berry phases, impose symmetry and sum rules, find the modes, and apply Gonze and Lee's formulas.", "caveats": ["In our tests r²SCAN's ε∞ was 7% above measurement in GaAs, but 29% in Cu₂O, whose band edge has d states."]}, "notes": ["Our DFT code calculated the response to a field and the vibrations at Γ by perturbation theory in BLYP, for the relaxed crystal. The k-mesh may be coarse for the vibrations. It wasn't refined further, since a small error in their forces would change the static permittivity by under 4%."], "caution": "Some of these results are doubtful; see the notes after them.", "structure": {"cell": {"a": 6.471}, "sites": [["Mg", "8c", 0.25, 0.25, 0.25], ["Ge", "4a", 0, 0, 0]], "relaxed_in": "BLYP", "starting_structure": "a measured one from the Crystallography Open Database"}, "values": {"electronic_permittivity": 17.03, "static_permittivity": 27.4, "refractive_index": 4.127, "birefringence": 0, "lowest_optical_vibration_at_Γ_in_cm⁻¹": 192, "highest_vibration_at_Γ_without_the_longitudinal_shift_in_cm⁻¹": 236, "highest_vibration_at_Γ_with_the_longitudinal_shift_in_cm⁻¹": 243}, "notes_on_the_results": {"notes": ["Electronic permittivity ε∞, with the ions held: 17.03. Well below the gap and above the vibrations, the mean gives a refractive index of 4.127. In BLYP, whose gaps are usually too narrow, the least direct gap is only 0.89 eV, so the index and the figures that follow from it may be too large. In our tests r²SCAN's ε∞ was 7% above measurement in GaAs, but 29% in Cu₂O, whose band edge has d states.", "Born charges in e, as means over directions: Mg +1.96, Ge −3.91.", "Static permittivity, with the ions free and the cell held: 27.4. The ions' part comes from the vibration at 192 cm⁻¹, whose kinetic energy is 60% Mg and 40% Ge.", "Optical vibrations at Γ, without the longitudinal shift, in cm⁻¹: 192* (×3), 236 (×3). Those marked * are infrared-active. The lowest one's kinetic energy is 60% Mg and 40% Ge, and the highest one's 100% Mg. With the field that a long polar wave brings, the highest frequency in any direction is 243 cm⁻¹, and that vibration's kinetic energy is 60% Mg and 40% Ge."], "on_the_method": {"caveats": ["In BLYP, whose gaps are usually too narrow, the least direct gap is only 0.89 eV, so the index and the figures that follow from it may be too large."]}}, "run_times": {"this_calculation": ["Our DFT code, BLYP DFPT Γ-point phonons, permittivity and Born charges with their ground state (3 atoms, 7×7×7 k-mesh, 10×10×10 non-uniform k-mesh for the field's response in a reduced basis): 61 s on 4 vCPUs (Intel Xeon)."]}}